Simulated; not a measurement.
{"fragment": "Cl", "formula": "Cl", "covered_by": "Cl*, 6 in the cell, or 5.2 a nm²", "face": "NiSi₂(111)", "about": "Part of a network of reactions for the thermal atomic layer deposition of NiSi2 on itself. The slab was cut from the crystal at rev-vdW-DF2's lattice (a = 5.437 Å), and is 10.9 Å thick, with its lowest 50% of atoms held and Si outermost. In rev-vdW-DF2 it had the lowest surface energy of 18 endings of 9 low-index faces that aren't polar, each in its smallest cell, at chemical potentials midway between those of the film's equilibria with its two neighbouring solids. In rev-vdW-DF2's tests of this slab with Cl, CO and an adatom, a finer k-mesh than the energies' moved an energy of adsorption by up to 0.02 eV (2.5%), a wider cell (where the site was the same) by 0.009 eV (1.1%), and more held layers by 0.01 eV (1.2%), where the percentages are of those energies' mean size.", "method": "Plane-wave PAW DFT in our DFT code. rev-vdW-DF2 made the structures and vibrations, from starts that learned potentials proposed, and r²SCAN+rVV10, optB88-vdW and RPBE are single points on those structures. optB88-vdW is close kin to rev-vdW-DF2, so their agreement shows little. RPBE has no dispersion, so it binds large fragments too weakly, to the slab and to each other. A star marks what is adsorbed. Energies are electronic, with no zero-point energy unless they say so. PET-MAD ran with D3 dispersion. The slab is Ni36Si72, with its lowest 54 atoms held, in a cell of 1.15 nm² by 27.5 Å, with a dipole correction. Its k-mesh is 2×2 shifted for structures and 3×3 shifted for energies, which are extrapolated from a Gaussian smearing of 0.2 eV. Each energy had a search for lower electronic states. rev-vdW-DF2's also tested for a magnet, and the other methods have spin only where it found one. In a bond or a structure the slab's atoms are marked (s) and the layer's (l), and z is from the slab's highest atom under the layer alone. Atoms count as bonded within 1.22 times the sum of their covalent radii plus 0.1 Å, and hollows of different stacking aren't told apart. Wavenumbers are with the slab held still, so by the reduced mass the stretch of a bond to one of its atoms is too low, by up to about half where that atom is much the lighter. The layer is held still too, so the stretch of a heavy atom's bond to one of its light atoms can be several times too low. The layer's copies are spectators, and whatever the equation names is added to them. Every structure has that same count, which stay whole on the slab but are arranged anew, and its energy is taken against the layer alone, as its own search arranged it, which needn't be the lowest way. What is added can squeeze the spectators into the rest of a small cell, which can cost more than on a wide face at this coverage. Only a metal atom that is added, bare or in a complex, may bond to spectators, and not if one of its ligands is their like. Any other bond to one counts as another species, and so as another step. Whether such a layer would form, or last at a process's temperature, isn't tested here.", "the_layer_alone_in_rev-vdW-DF2": {"copies_by_their_bonds": {"Cl to 1 Si": 6}}, "known_errors": ["Against 9 binding energies of H, O and small molecules on Ru, Rh and Ir, derived from measurements, the mean absolute error was 0.33 eV (29% of the mean size) in rev-vdW-DF2, 0.49 (43%) in r²SCAN+rVV10, 0.33 (29%) in optB88-vdW and 0.29 (25%) in RPBE. In rev-vdW-DF2, all of them were too strong. RPBE's error is mostly that of NH₃ and two alkanes, which it binds too weakly or not at all. In rev-vdW-DF2, 7 differences between them of over 0.2 eV (0.61 on average) were 25% off, and 100% had the right sign. So rev-vdW-DF2 missed our pass mark (0.2 eV and 25%, with differences under 50% off and 85% right in sign). Trends between faces are barely tested. No measured case had a halogen, a precursor or a large ligand, or was on Mo or a compound.", "That check is of clean faces. Among spectators only two values were checked, water's binding among O on Ru and CO's barrier to burning among O on Rh (with 0.44 of a layer, against the measured 0.5), and the mean absolute error was 0.18 eV (20% of the mean size) in rev-vdW-DF2, 0.33 (37%) in r²SCAN+rVV10, 0.18 (21%) in optB88-vdW and 0.27 (30%) in RPBE. These are too few for a pass.", "A lower arrangement may exist. A fragment that is no step's reactant has seldom had such a start.", "Of 161 random states and tops on covered faces, a search twice as long from another seed found one lower by over 0.1 eV for 29 (18%), by 1.12 eV at most, and only a higher one for 25. It found one for 1 of the 2 that had none.", "In 14 random cases with no spin in the narrower cells, VASP's r²SCAN+rVV10 gave the saddles' heights over their two ends within 0.008 eV of this program's on average (1.0% of their mean size), and 0.04 eV at worst."], "search": "The learned potential PET-MAD relaxed 65 starts, and then 32 changes to the lowest. Another learned potential relaxed the lowest again. DFT relaxed 1 of the proposed structures.", "reaction": "Cl(g) → Cl*", "its_energy_eV": {"covered": {"rev-vdW-DF2": -3.33, "r²SCAN+rVV10": -3.41, "optB88-vdW": -3.33, "RPBE": -2.88, "range": "0.53 eV, 16% of their mean size (0.08 eV without RPBE)", "signs": "agree"}, "clean": {"rev-vdW-DF2": -3.57, "r²SCAN+rVV10": -3.67, "optB88-vdW": -3.57, "RPBE": -3.21}}, "rise_from_the_clean_face_eV": {"rev-vdW-DF2": 0.25, "r²SCAN+rVV10": 0.26, "optB88-vdW": 0.24, "RPBE": 0.34, "range": "0.10 eV, 37% of their mean size (0.02 eV without RPBE)", "signs": "agree"}, "in_rev-vdW-DF2": {"bonded": "Cl to 1 Si", "bonded_on_the_clean_face": "Cl to 1 Si", "bonds_to_the_slab_Å": {"Cl1–Si(s)": [2.08]}, "bader_charge_e": -0.7, "work_function_eV": {"the_layer_alone": 5.64, "with_it": 5.73}, "to_the_nearest_spectators_Å": ["Cl1–Cl(l) 3.83", "Cl1–Cl(l) 3.84", "Cl1–Cl(l) 3.84"], "structure_Å": "Cl1 0.00 0.00 2.07; Si(s) 0.00 0.01 0.00; Cl(l) -1.92 -3.32 2.07; Cl(l) -1.92 3.33 2.07; Cl(l) -3.84 0.00 2.05"}, "run_times": ["a search for a fragment's layers with the learned potential PET-MAD (126 atoms): 3,204 s on 16 vCPUs (AMD EPYC).", "anneals by molecular dynamics, and relaxations with a learned potential, and not DFT (114 atoms): 96 s on one shared H100.", "relaxations with a learned potential, and not DFT, 2 runs (114 to 115 atoms): 1 s each on one shared H100.", "rev-vdW-DF2 relaxation of a slab in our DFT code, 4 runs (114 to 115 atoms): 68 to 90 s each on 16 vCPUs (AMD EPYC).", "rev-vdW-DF2 single point on a slab in our DFT code, with a search for lower electronic states, 3 runs (114 to 115 atoms): 34 to 1,133 s each on 16 vCPUs (AMD EPYC, Intel Xeon).", "a search for a fragment's poses with the learned potential PET-MAD (109 atoms): 105 s on 16 vCPUs (AMD EPYC).", "a search for a fragment's poses among spectators with the learned potential PET-MAD (115 atoms): 310 s on 16 vCPUs (Intel Xeon).", "r²SCAN+rVV10 single point on a slab in our DFT code, with a search for lower electronic states, 2 runs (114 to 115 atoms): 238 to 636 s each on 16 vCPUs (AMD EPYC, Intel Xeon).", "optB88-vdW single point on a slab in our DFT code, with a search for lower electronic states, 2 runs (114 to 115 atoms): 68 to 75 s each on 16 vCPUs (AMD EPYC).", "RPBE single point on a slab in our DFT code, with a search for lower electronic states, 2 runs (114 to 115 atoms): 59 to 142 s each on 16 vCPUs (AMD EPYC, Intel Xeon).", "rev-vdW-DF2 force constants of an adsorbate by finite differences in our DFT code (115 atoms): 346 s on 16 vCPUs (Intel Xeon)."]}